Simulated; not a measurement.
{"formula": "Ru2Si3", "space_group": "Pbcn", "property": "Raman spectrum", "method": {"name": "harmonic modes at Γ, from force constants, Born charges and Raman tensors by perturbation theory in r²SCAN, with Placzek's formula for a powder's areas at 532 nm and 300 K, off resonance", "program": "The DFT code, with our own scripts for the modes, their symmetries and their areas", "known_error": "In our tests on 40 insulators, half of 110 measured Raman lines were met within 1.4%, and nine in ten within 7%."}, "notes": ["Strongest means of largest area. Widths aren't calculated, and a narrow line may stand taller.", "Only a few kinds of bond are examined in naming a mode's motion, so it may also stretch others.", "The remaining notes are on the crystal's structure and ground state.", "In an intermetallic compound, boride, carbide or silicide of a transition metal, the gap in r²SCAN can be too wide as well as too narrow."], "caution": "Some of these results are doubtful; see the notes after them.", "structure": {"cell": {"a": 11.084, "b": 8.946, "c": 5.536}, "sites": [["Ru", "4c", 0, 0.0399, 0.25], ["Ru", "4c", 0, 0.5761, 0.25], ["Ru", "8d", 0.2456, 0.1877, 0.2372], ["Si", "8d", 0.0739, 0.2062, 0.9428], ["Si", "8d", 0.1328, 0.3972, 0.3964], ["Si", "8d", 0.1792, 0.0631, 0.5869]], "relaxed_in": "r²SCAN", "starting_structure": "a calculated one from the Materials Project"}, "values": {"lines_allowed_by_symmetry": 60, "strongest_line_cm-1": null, "strongest_line_percent_of_area": null, "strongest_line_efficiency_1e-9_per_cm_per_sr": null, "total_efficiency_1e-9_per_cm_per_sr": null, "lines": [{"frequency_cm-1": 75, "symmetry": "B1g", "area_percent_of_strongest": null, "kinetic_energy_and_motion": "Si 85%"}, {"frequency_cm-1": 78, "symmetry": "B3g", "area_percent_of_strongest": null, "kinetic_energy_and_motion": "Si 85%, Ru 15%"}, {"frequency_cm-1": 101, "symmetry": "Ag", "area_percent_of_strongest": null, "kinetic_energy_and_motion": "Si 78%, Ru 22%"}, {"frequency_cm-1": 112, "symmetry": "Ag", "area_percent_of_strongest": null, "kinetic_energy_and_motion": "Ru 51%, Si 49%"}, {"frequency_cm-1": 129, "symmetry": "B3g", "area_percent_of_strongest": null, "kinetic_energy_and_motion": "Ru 73%, Si 27%"}, {"frequency_cm-1": 129, "symmetry": "B1g", "area_percent_of_strongest": null, "kinetic_energy_and_motion": "Ru 69%, Si 31%"}, {"frequency_cm-1": 140, "symmetry": "B2g", "area_percent_of_strongest": null, "kinetic_energy_and_motion": "Si 67%, Ru 33%"}, {"frequency_cm-1": 151, "symmetry": "B1g", "area_percent_of_strongest": null, "kinetic_energy_and_motion": "Ru 66%, Si 34%"}, {"frequency_cm-1": 158, "symmetry": "B3g", "area_percent_of_strongest": null, "kinetic_energy_and_motion": "Ru 66%, Si 34%"}, {"frequency_cm-1": 186, "symmetry": "B3g", "area_percent_of_strongest": null, "kinetic_energy_and_motion": "Si 50%, Ru 50%"}, {"frequency_cm-1": 186, "symmetry": "Ag", "area_percent_of_strongest": null, "kinetic_energy_and_motion": "Ru 87%"}, {"frequency_cm-1": 190, "symmetry": "B2g", "area_percent_of_strongest": null, "kinetic_energy_and_motion": "Ru 81%, Si 19%"}, {"frequency_cm-1": 191, "symmetry": "Ag", "area_percent_of_strongest": null, "kinetic_energy_and_motion": "Ru 84%, Si 16%"}, {"frequency_cm-1": 198, "symmetry": "B1g", "area_percent_of_strongest": null, "kinetic_energy_and_motion": "Ru 58%, Si 42%"}, {"frequency_cm-1": 201, "symmetry": "B2g", "area_percent_of_strongest": null, "kinetic_energy_and_motion": "Ru 73%, Si 27%"}, {"frequency_cm-1": 202, "symmetry": "B3g", "area_percent_of_strongest": null, "kinetic_energy_and_motion": "Si 70%, Ru 30%"}, {"frequency_cm-1": 214, "symmetry": "B1g", "area_percent_of_strongest": null, "kinetic_energy_and_motion": "Ru 71%, Si 29%"}, {"frequency_cm-1": 214, "symmetry": "B2g", "area_percent_of_strongest": null, "kinetic_energy_and_motion": "Ru 72%, Si 28%"}, {"frequency_cm-1": 219, "symmetry": "B2g", "area_percent_of_strongest": null, "kinetic_energy_and_motion": "Si 65%, Ru 35%"}, {"frequency_cm-1": 220, "symmetry": "Ag", "area_percent_of_strongest": null, "kinetic_energy_and_motion": "Ru 86%"}, {"frequency_cm-1": 225, "symmetry": "B1g", "area_percent_of_strongest": null, "kinetic_energy_and_motion": "Ru 55%, Si 45%"}, {"frequency_cm-1": 229, "symmetry": "B3g", "area_percent_of_strongest": null, "kinetic_energy_and_motion": "Ru 84%, Si 16%"}, {"frequency_cm-1": 234, "symmetry": "B2g", "area_percent_of_strongest": null, "kinetic_energy_and_motion": "Ru 63%, Si 37%"}, {"frequency_cm-1": 235, "symmetry": "B1g", "area_percent_of_strongest": null, "kinetic_energy_and_motion": "Ru 89%"}, {"frequency_cm-1": 235, "symmetry": "Ag", "area_percent_of_strongest": null, "kinetic_energy_and_motion": "Ru 92%"}, {"frequency_cm-1": 240, "symmetry": "B3g", "area_percent_of_strongest": null, "kinetic_energy_and_motion": "Ru 77%, Si 23%"}, {"frequency_cm-1": 255, "symmetry": "B2g", "area_percent_of_strongest": null, "kinetic_energy_and_motion": "Si 60%, Ru 40%"}, {"frequency_cm-1": 261, "symmetry": "Ag", "area_percent_of_strongest": null, "kinetic_energy_and_motion": "Si 78%, Ru 22%"}, {"frequency_cm-1": 261, "symmetry": "B1g", "area_percent_of_strongest": null, "kinetic_energy_and_motion": "Ru 86%"}, {"frequency_cm-1": 270, "symmetry": "B3g", "area_percent_of_strongest": null, "kinetic_energy_and_motion": "Ru 60%, Si 40%"}, {"frequency_cm-1": 273, "symmetry": "B1g", "area_percent_of_strongest": null, "kinetic_energy_and_motion": "Si 75%, Ru 25%"}, {"frequency_cm-1": 285, "symmetry": "Ag", "area_percent_of_strongest": null, "kinetic_energy_and_motion": "Si 85%"}, {"frequency_cm-1": 286, "symmetry": "B3g", "area_percent_of_strongest": null, "kinetic_energy_and_motion": "Ru 63%, Si 37%"}, {"frequency_cm-1": 287, "symmetry": "B2g", "area_percent_of_strongest": null, "kinetic_energy_and_motion": "Si 55%, Ru 45%"}, {"frequency_cm-1": 290, "symmetry": "B3g", "area_percent_of_strongest": null, "kinetic_energy_and_motion": "Si 58%, Ru 42%; stretches Ru–Si"}, {"frequency_cm-1": 294, "symmetry": "B1g", "area_percent_of_strongest": null, "kinetic_energy_and_motion": "Si 53%, Ru 47%"}, {"frequency_cm-1": 300, "symmetry": "B1g", "area_percent_of_strongest": null, "kinetic_energy_and_motion": "Ru 59%, Si 41%"}, {"frequency_cm-1": 303, "symmetry": "B3g", "area_percent_of_strongest": null, "kinetic_energy_and_motion": "Ru 76%, Si 24%"}, {"frequency_cm-1": 312, "symmetry": "Ag", "area_percent_of_strongest": null, "kinetic_energy_and_motion": "Si 92%; stretches Ru–Si"}, {"frequency_cm-1": 312, "symmetry": "B2g", "area_percent_of_strongest": null, "kinetic_energy_and_motion": "Si 96%"}, {"frequency_cm-1": 318, "symmetry": "Ag", "area_percent_of_strongest": null, "kinetic_energy_and_motion": "Si 88%; stretches Ru–Si"}, {"frequency_cm-1": 343, "symmetry": "B3g", "area_percent_of_strongest": null, "kinetic_energy_and_motion": "Si 84%, Ru 16%; stretches Ru–Si"}, {"frequency_cm-1": 344, "symmetry": "B1g", "area_percent_of_strongest": null, "kinetic_energy_and_motion": "Si 82%, Ru 18%; stretches Ru–Si"}, {"frequency_cm-1": 350, "symmetry": "B2g", "area_percent_of_strongest": null, "kinetic_energy_and_motion": "Si 95%"}, {"frequency_cm-1": 364, "symmetry": "B3g", "area_percent_of_strongest": null, "kinetic_energy_and_motion": "Si 92%; stretches Ru–Si"}, {"frequency_cm-1": 369, "symmetry": "Ag", "area_percent_of_strongest": null, "kinetic_energy_and_motion": "Si 95%; stretches Ru–Si"}, {"frequency_cm-1": 371, "symmetry": "B2g", "area_percent_of_strongest": null, "kinetic_energy_and_motion": "Si 80%, Ru 20%; stretches Ru–Si"}, {"frequency_cm-1": 376, "symmetry": "B1g", "area_percent_of_strongest": null, "kinetic_energy_and_motion": "Si 85%, Ru 15%"}, {"frequency_cm-1": 416, "symmetry": "B1g", "area_percent_of_strongest": null, "kinetic_energy_and_motion": "Si 90%; stretches Ru–Si"}, {"frequency_cm-1": 421, "symmetry": "B3g", "area_percent_of_strongest": null, "kinetic_energy_and_motion": "Si 90%; stretches Ru–Si"}, {"frequency_cm-1": 426, "symmetry": "B2g", "area_percent_of_strongest": null, "kinetic_energy_and_motion": "Si 91%; stretches Ru–Si"}, {"frequency_cm-1": 426, "symmetry": "Ag", "area_percent_of_strongest": null, "kinetic_energy_and_motion": "Si 88%; stretches Ru–Si"}, {"frequency_cm-1": 439, "symmetry": "B3g", "area_percent_of_strongest": null, "kinetic_energy_and_motion": "Si 84%, Ru 16%; stretches Ru–Si"}, {"frequency_cm-1": 446, "symmetry": "B1g", "area_percent_of_strongest": null, "kinetic_energy_and_motion": "Si 86%; stretches Ru–Si"}, {"frequency_cm-1": 462, "symmetry": "B3g", "area_percent_of_strongest": null, "kinetic_energy_and_motion": "Si 86%; stretches Ru–Si"}, {"frequency_cm-1": 488, "symmetry": "B2g", "area_percent_of_strongest": null, "kinetic_energy_and_motion": "Si 86%; stretches Ru–Si"}, {"frequency_cm-1": 489, "symmetry": "B1g", "area_percent_of_strongest": null, "kinetic_energy_and_motion": "Si 96%; stretches Ru–Si"}, {"frequency_cm-1": 489, "symmetry": "Ag", "area_percent_of_strongest": null, "kinetic_energy_and_motion": "Si 96%; stretches Ru–Si"}, {"frequency_cm-1": 497, "symmetry": "Ag", "area_percent_of_strongest": null, "kinetic_energy_and_motion": "Si 99%; stretches Ru–Si"}, {"frequency_cm-1": 513, "symmetry": "B2g", "area_percent_of_strongest": null, "kinetic_energy_and_motion": "Si 96%; stretches Ru–Si"}], "optical_modes_by_where_symmetry_allows_them": {"Raman": "14Ag + 16B1g + 14B2g + 16B3g", "infrared": "15B1u + 13B2u + 15B3u", "neither Raman nor infrared": "14Au"}, "mean_electronic_permittivity": 18.67}, "ground_state": {"method": "r²SCAN", "program": "dft", "energy_above_hull_meV_per_atom": 0, "magnetic_order": "none"}, "notes_on_the_results": {"notes": ["In r²SCAN the least direct gap is only 0.66 eV, under our limit of 0.7 eV, below which a response of third order depends strongly on the gap, and may not be converged. So the lines' areas are unsettled, and nothing that rests on them counts as a value.", "By the unsettled areas, the line of largest area, at 78 cm⁻¹ and of symmetry B3g, has an efficiency of 5395 × 10⁻⁹ per cm and steradian, and 24% of the area of all the lines. Together, they have 22365 × 10⁻⁹ per cm and steradian.", "In the vibration at 78 cm⁻¹, with the largest move of an atom taken as 0.1 Å, the first-order changes of length include −0.04 to +0.04 Å for Ru–Si (2.32 to 2.73 Å long, and changing most at 2.42).", "For the three strongest lines by the unsettled areas, the sites with at least 15% of the kinetic energy are: Si2 (79%) in the B3g line at 78 cm⁻¹; Si3 (54%), Si1 (23%) and Si2 (20%) in the Ag line at 489 cm⁻¹; Ru3 (65%) and Ru2 (17%) in the Ag line at 220 cm⁻¹. An element's sites are numbered in the structure's order.", "With a least direct gap of only 0.66 eV in r²SCAN, the Raman strengths are rough, and in our test a gap of 1.2 eV gave ZnO the wrong strongest line. They grow fast as a gap narrows, so any error in the gap shows in them, and a laser of 2.33 eV that is near the real gap, or above it, gives other strengths, by resonance.", "A separate calculation of its harmonic spectrum, by frozen waves, found no imaginary mode at its own wavevectors.", "The remaining notes are on the crystal's structure and ground state.", "Learned potentials relaxed some other structures of this formula and put them higher, and DFT didn't calculate them, so one may still be lower."]}, "run_times": {"this_property": ["r²SCAN DFPT Γ-point phonons, permittivity and Born charges with their ground state (40 atoms, 90 k-points, further k-points of its own for the field's response): 9.1 min on 16 vCPUs (AMD EPYC).", "r²SCAN DFPT Raman tensors and χ⁽²⁾ with their ground state (40 atoms, 24 k-points, 300-point k-mesh for the density and further k-points of its own for the field's response): 20 min on 16 vCPUs (AMD EPYC).", "Together these used 7.8 vCPU-hours."]}}